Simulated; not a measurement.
{"formula": "Ta2P5", "space_group": "Pnma", "property": "electric field gradients and quadrupole couplings", "method": {"name": "r²SCAN", "program": "dft", "known_error": "In our tests on 74 crystals, 83 quadrupole couplings of various elements lay typically 10% from the measured ones, and within 25% four times in five, though small ones can be far off."}, "notes": ["The gradients are for atoms at rest. Vzz is the tensor's principal value of largest size. A coupling is the size of eQVzz/h, for the isotope's tabulated quadrupole moment Q (Stone, IAEA, INDC(NDS)-0833, 2021). A site's number counts its element's sites in the structure's order.", "Spin–orbit coupling is left out, which can move the gradients at and beside Ta. In our tests it moved some heavy elements' by next to nothing, and Bi's in Bi₂Se₃ by over half."], "caution": "Some of these results are doubtful; see the notes after them.", "values": {"sites": {"Ta1": {"Vzz_1e21_V_per_m2": 12.3, "asymmetry": 0.97, "isotope": "181Ta", "quadrupole_coupling_size_MHz": 945, "highest_NQR_line_MHz": 182}, "Ta2": {"Vzz_1e21_V_per_m2": -11.1, "asymmetry": 0.23, "Vzz_axis": "at 43° to its shortest bond (to P)", "isotope": "181Ta", "quadrupole_coupling_size_MHz": 850, "highest_NQR_line_MHz": 181}, "P1": {"Vzz_1e21_V_per_m2": 7.24, "asymmetry": 0.8}, "P2": {"Vzz_1e21_V_per_m2": -6.29, "asymmetry": 0.24}, "P3": {"Vzz_1e21_V_per_m2": 8.24, "asymmetry": 0.96}, "P4": {"Vzz_1e21_V_per_m2": 1.07, "asymmetry": 0.49}, "P5": {"Vzz_1e21_V_per_m2": 1.92, "asymmetry": 0.85}}}, "structure": {"cell": {"a": 16.604, "b": 3.401, "c": 7.89}, "sites": [["Ta", "4c", 0.0947, 0.25, 0.1629], ["Ta", "4c", 0.2727, 0.25, 0.1711], ["P", "4c", 0.0224, 0.25, 0.8763], ["P", "4c", 0.04, 0.25, 0.4607], ["P", "4c", 0.1164, 0.25, 0.681], ["P", "4c", 0.315, 0.25, 0.4944], ["P", "4c", 0.3156, 0.25, 0.8456]], "relaxed_in": "r²SCAN", "starting_structure": "a guess, made by putting other elements into another crystal's structure, and relaxing or resizing it with learned potentials"}, "ground_state": {"method": "r²SCAN", "program": "dft", "energy_above_hull_meV_per_atom": 45, "magnetic_order": "none"}, "notes_on_the_results": {"notes": ["By Löwdin's projections, Ta1's d orbitals hold 4.16 electrons, and dxy + dx²−y² − (dxz + dyz)/2 − dz² is +0.07, with z along the axis of Vzz; Ta2's d orbitals hold 4.09 electrons, and dxy + dx²−y² − (dxz + dyz)/2 − dz² is −0.10, with z along the axis of Vzz. These counts move charge from anions to cations, so they compare only between sites with like neighbours, and to about 0.03 electron. A positive imbalance makes Vzz more positive, but uneven p orbitals, which aren't counted, often outweigh it.", "At P1, P2, P3, P4 and P5, a coarser mesh of k-points may change the gradient by up to a quarter, or by 0.04 × 10²¹ V/m² where it is small.", "Where the asymmetry is near 1, Vzz's sign and axis say little."]}, "run_times": {"this_property": ["r²SCAN single point with electric field gradients, 2 runs (28 atoms): 16 s (120 k-points) and 29 s (220 k-points) on 16 vCPUs (Intel Xeon).", "r²SCAN single point (28 atoms, 220 k-points): 26 s on 16 vCPUs (AMD EPYC).", "Together these used 19 vCPU-minutes."]}}